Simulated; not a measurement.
{"formula": "Tl3CeBi2Se6", "space_group": "C2/m", "property": "relaxed structure and formation energy", "method": {"name": "r²SCAN+rVV10", "program": "dft", "known_error": "On compounds with a large volume per atom in our tests, it missed measured formation enthalpies by 0.06 eV per atom and volumes by 1.7% on average. Its competing phases and elements may have used any of our builds. Put on one zero, their energies agreed within 0.13 meV per atom in nine of ten, but about one magnetic run in fifty ended in another state."}, "notes": ["A learned potential took the relaxation's first steps, and DFT finished it. No distortion of lower symmetry was looked for, except any that an order of spins or orbitals brings, so the crystal may be unstable against one.", "The values with spin–orbit coupling rest on a further run, with no atom moved and the spins started along c. All the others leave it out. In our tests on four compounds of Pb, formation energies lay 0.12 eV per atom below measured enthalpies on average without the coupling, and 0.03 below with it.", "The hull is built from a list of measured and predicted phases of these elements, in the same method. Most of those were relaxed by a learned potential and then loosely by DFT, which in a few left the potential's cell as it was.", "Without spin–orbit coupling, which lowers free atoms of Tl, Pb, Bi and Po, the cohesive energy is too high.", "A label such as Tl1 counts that element's sites, in the structure's order.", "The formation energy is relative to hcp Tl, fcc Ce, rhombohedral Bi and trigonal Se.", "Our list of phases has no other structure of this formula, so none was compared.", "r²SCAN leaves the 4f electron of trivalent Ce at the Fermi level, which can make an insulator a metal. A partly filled 4f shell has several states in r²SCAN, and a calculation can end in one that is up to 0.1 eV per atom above the lowest.", "Beside the open 4f shell of trivalent Ce, Eu or Yb, the gap in r²SCAN+rVV10 usually opens at the 4f levels, and was 4 to 8 times too narrow in our tests on five oxides.", "With spin–orbit coupling a gap in r²SCAN+rVV10 is usually too narrow, so it needn't be nearer the real one than the gap without.", "r²SCAN+rVV10 can choose the wrong magnetic order, or give one to a crystal that really has none.", "The moment on Ce is the spin alone, without the orbital moment, which opposes the spin and is usually larger."], "caution": "Some of these results are doubtful; see the notes after them.", "values": {"formation_energy_eV_per_atom": -0.86, "energy_above_hull_meV_per_atom": 2, "cohesive_energy_eV_per_atom": 3.59, "band_gap_eV": 0.32, "gap_is_direct": false, "least_direct_gap_eV": 0.35, "density_g_per_cm3": 7.59, "volume_Å3_per_atom": 30.0, "magnetic_order": "ferromagnetic", "kind_of_order_is_decided_in_this_method": false, "net_moment_μB_per_formula_unit": 1.0, "formation_energy_with_spin_orbit_eV_per_atom": -0.777, "band_gap_with_spin_orbit_eV": 0.0, "dimensions_of_bonding": 3, "is_polar": false, "nearest_neighbours_Å": {"Bi–Se": 2.94, "Ce–Se": 2.98, "Tl–Se": 3.26}, "neighbours": {"Tl1": "6 Se at 3.27 Å [TlSe₆ octahedron, angles 81 to 99°]", "Tl2": "6 Se (2 at 3.26 and 4 at 3.28 Å) [TlSe₆ octahedron, angles 81 to 99°]", "Ce": "6 Se (2 at 2.98 and 4 at 2.99 Å) [CeSe₆ octahedron]", "Bi": "6 Se (2 at 2.94 and 4 at 2.96 Å) [BiSe₆ octahedron]", "Se1": "2 Bi at 2.94 Å, 1 Ce at 2.98 Å and 3 Tl (1 at 3.27 and 2 at 3.28 Å)", "Se2": "2 Bi at 2.96 Å, 1 Ce at 2.99 Å and 3 Tl (1 at 3.26, 1 at 3.27 and 1 at 3.28 Å)"}, "lowest_mixture_of_other_formulas": [{"formula": "TlBiSe2", "space_group": "R-3m", "share_of_atoms": 0.667, "formation_energy_eV_per_atom": -0.505, "structure_is_from": "the Materials Project"}, {"formula": "TlCeSe2", "space_group": "R-3m", "share_of_atoms": 0.333, "formation_energy_eV_per_atom": -1.577, "structure_is_by_analogy": true}], "energy_above_that_mixture_meV_per_atom": 2}, "structure": {"cell": {"a": 7.411, "b": 12.83, "c": 7.966, "beta": 108.08}, "sites": [["Tl", "2a", 0, 0, 0], ["Tl", "4g", 0, 0.3346, 0], ["Ce", "2d", 0, 0.5, 0.5], ["Bi", "4h", 0, 0.1664, 0.5], ["Se", "4i", 0.2351, 0, 0.7146], ["Se", "8j", 0.2408, 0.3319, 0.7175]], "relaxed_in": "r²SCAN+rVV10", "before_relaxation": {"source": "a calculated one from the Alexandria database", "space_group": "C2/m", "cell": {"a": 7.481, "b": 12.968, "c": 8.096, "beta": 108}, "sites": [["Tl", "2a", 0, 0, 0], ["Tl", "4g", 0, 0.3329, 0], ["Ce", "2d", 0, 0.5, 0.5], ["Bi", "4h", 0, 0.1664, 0.5], ["Se", "4i", 0.2374, 0, 0.7123], ["Se", "8j", 0.2376, 0.3334, 0.7131]]}}, "notes_on_the_results": {"notes": ["Another state ties with parallel spins, which are shown by convention.", "Through its 6 Se, each Tl shares edges with 6 Tl, 2 Ce and 4 Bi, and corners with 2 Ce and 4 Bi. Through its 6 Se, Ce shares edges with 6 Tl and 6 Bi, and corners with 6 Tl. Through its 6 Se, Bi shares edges with 6 Tl, 3 Ce and 3 Bi, and corners with 6 Tl.", "The magnetic order is undecided, since the lowest states are too close to rank with confidence. The spins lie 7.4 Å or more apart and hardly couple, so they would be paramagnetic at all but the lowest temperatures.", "The band gap runs from the top of the valence bands at the zone-boundary point k = (0, 1, 0.5) in the majority spin to the bottom of the conduction bands at the zone-boundary point k = (0, 1, 0) in the other. The least direct gap within one spin lies at the zone-boundary point k = (0, 1, 0). Here k is in the reciprocal axes of the conventional cell.", "With spin–orbit coupling any gap is at most 0.02 eV."]}, "run_times": {"relaxation_and_ground_state": ["The learned potential PET-MAD, first guess at the structure, which DFT may not use (12 atoms): 17 s on 4 vCPUs (AMD EPYC).", "r²SCAN+rVV10 single point (12 atoms, 3×3×3 k-mesh, spin-polarised): 3.4 min on 4 vCPUs (Intel Xeon).", "r²SCAN+rVV10 single point, 6 runs (spin-polarised): from 31 s (12 atoms, 63 k-points, light settings) to 58 s (24 atoms, 32 k-points, light settings) on 16 vCPUs, summing to 4.2 min.", "r²SCAN+rVV10 relaxation, 4 runs (spin-polarised): from 2.2 min (12 atoms, 108 k-points, 3 steps) to 4.8 min (24 atoms, 54 k-points, 3 steps) on 16 vCPUs (Intel Xeon), summing to 13 min.", "r²SCAN+rVV10 single point (12 atoms, 63 k-points, light settings): 28 s on 4 vCPUs (Intel Xeon).", "r²SCAN+rVV10 single point, 2 runs (24 atoms, 32 k-points, spin-polarised, light settings): 28 to 56 s each on 16 vCPUs (Intel Xeon).", "r²SCAN+rVV10 single point with band energies, 3 runs (12 atoms, spin-polarised): from 64 s (32 k-points, bands at 12 k-points) to 2.6 min (108 k-points, bands at 137 k-points) on 16 vCPUs (Intel Xeon), summing to 5.5 min.", "r²SCAN+rVV10+SOC single point with band energies (12 atoms, 32 k-points, bands at 12 k-points): 16 min on 16 vCPUs (Intel Xeon).", "Together these used 11 vCPU-hours."]}}